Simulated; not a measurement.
{"formula": "Fe2P", "space_group": "P-62m", "property": "the elastic constants, and the bulk, shear and Young's moduli", "method": {"name": "small strains, starting from the crystal as relaxed in optB88-vdW", "program": "VASP 6.6.1", "run_in": "optB88-vdW", "as_run": ["VASP strained the relaxed crystal, in optB88-vdW."], "in_general": "The cell is strained slightly along each independent direction, its atoms are relaxed, and the elastic constants are read from the stresses, in the ground state's own method and magnetic order. The moduli are Hill's means for a dense polycrystal at 0 K. They say how a perfect crystal gives at first, and nothing of when it yields or breaks. Our DFT code, VASP or ABINIT gives the forces and stresses, and our own scripts fit the constants to them. Outside our DFT code they also relax the atoms, and they correct VASP's stress for its cutoff."}, "notes": ["VASP strained the relaxed crystal, in optB88-vdW."], "structure": {"cell": {"a": 5.805, "c": 3.439}, "sites": [["Fe", "3f", 0.4092, 0, 0], ["Fe", "3g", 0.7423, 0, 0.5], ["P", "1a", 0, 0, 0], ["P", "2d", "1/3", "2/3", 0.5]], "relaxed_in": "optB88-vdW", "starting_structure": "a measured one from the Crystallography Open Database"}, "values": {"bulk_modulus_in_GPa": 212, "shear_modulus_in_GPa": 86, "Young's_modulus_in_GPa": 227}, "notes_on_the_results": {"notes": ["Elastic constants in GPa (atoms relaxed under strains of about 2%, x along a and y in the plane of a and b): C₁₁ = 321, C₁₂ = 139, C₁₃ = 173, C₃₃ = 297, C₄₄ = 97.4.", "A polycrystal, by Hill's mean: bulk modulus 212 GPa, shear modulus 86.0 GPa, Young's modulus 227 GPa, Poisson's ratio 0.32."]}, "run_times": {"this_calculation": ["The learned potential PET-OMat, finite-difference Hessian to precondition DFT's relaxation, 5 runs (9 atoms): 13 to 15 s each on 4 vCPUs (AMD EPYC), summing to 69 s.", "VASP, optB88-vdW relaxation in a fixed cell for the elastic constants, 5 runs (9 atoms, 1,700 k-points, spin-polarised): from 8.8 min (2 steps) to 1.7 h (4 steps) on 16 vCPUs, summing to 3.7 h.", "Together these used 60 vCPU-hours."]}}